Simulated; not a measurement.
{"film": "amorphous In–Ga oxide (In:Ga = 1:1)", "defect": "two H in an oxygen vacancy", "method": "Plane-wave PAW DFT in VASP 6.6.1, with the potentials In_d, Ga_d_GW, Zn, O and H, at 450 eV, in a periodic amorphous cell of about 72 metal atoms, made self-consistent at the one k-point (¼, ¼, ¼). Each run begins with a rough one in PBEsol, which in a charged cell gives a BRMIX warning, as it starts from neutral atoms. Every run is a single point at a structure that r²SCAN relaxed in our DFT code, in a cell that a learned potential had quenched. A defect's structure is a minimum from a search about one site. It needn't be the lowest there, nor its charge the stable one. The cell has one defect for about 100 O, and a uniform background cancels any charge. Its O are matched to the perfect film's by the least movement, which also names any vacant site, and a distance from the defect is from the nearest of that site and its H. r²SCAN and LAK are meta-GGAs, and HSE06 is a screened hybrid. A shift is a core electron's binding energy, as XPS sees it, less its element's mean in the perfect cell. An initial-state shift has no hole, and is that of the depth of r²SCAN's 1s level, for the metals too. A shift with the hole comes from the cost in total energy of taking an electron from one atom's O 1s, In 3d, Ga 2p or Zn 2p shell and out of the cell, while the valence electrons relax, without spin, and the atoms and the other core electrons are held. That cost less the 1s level's depth is set against its mean over eight O, or two atoms of that metal, drawn at random from the perfect cell, and the difference is added to the initial-state shift. A defect's cell is aligned with the perfect one on the levels of the half of the atoms that lie furthest from the defect. The atoms described are any hydroxyl's O, the nearest metal to any H on metal and, where electrons are trapped, the nearby metal or pair of metals whose spheres gain most s electrons in r²SCAN. Beside an H, those must also match the metals that hold the electrons in our DFT code. If that leaves no O or no metal, the most changed one is added, which is that within 4 Å whose 1s level the defect moves most, up or down. In, Ga and Zn count as bonded to O within 2.65, 2.35 and 2.5 Å, and to H within 2.45, 2.2 and 2.25, and H to O within 1.3.", "film's_making": "The film is modelled by 8 cubic, periodic and stoichiometric cells of 180 atoms, with no surface and no hydrogen of their own. A learned potential cooled each from a melt, at 10 K/ps from 1,900 to 700 K, at no pressure. r²SCAN relaxed the cells to zero pressure, though a cube keeps a shear stress of about 1 GPa, and aged them: it put a vacancy (neutral, and +2) or a proton at each O, or a hydride beside each metal atom, relaxed, undid that and relaxed again, and kept any form that was over 0.04 eV lower with no O–O or metal–metal bond. A wider search can still find lower ones. A sputtered or ALD film isn't made so, and its structure may differ.", "known_errors": "An initial-state shift can have the wrong sign beside a defect: in our first 450 or so defects, r²SCAN's hole added 0.4 to 1.0 eV at a hydroxyl, and took 0.3 to 1.0 eV from a metal with trapped electrons, 0.2 ± 0.1 from a hydride's metal and 0.1 ± 0.2 from an O beside a vacancy. Beside a charged defect that was alone, with no free carriers, the shifts would be roughly 0.2 eV higher for each positive charge and lower for each negative one, which can be 100% of them, and that isn't added. The few drawn atoms leave the zero of the shifts with a hole unsure by about 0.04 eV, or 8% of a shift of 0.5 eV. In five defects' cells, a cutoff of 600 eV or four k-points moved r²SCAN's shifts by at most 0.01 eV, or 2% of their mean size. Between gases, such shifts were within about 5% of those of PySCF with all electrons, though each metal had only two or three gases. No larger cell was tried, and no second code has repeated a film.", "lab_check": "Against hydroxyls' measured O 1s shifts in eight crystalline hydroxides and oxyhydroxides, r²SCAN's were 14% (0.16 eV) off on average, mostly too small, which passes our bar of 25%. LAK's and HSE06's were 12% off. In amorphous InGaZnO₄, ZnGa₂O₄ and ZnAl₂O₄, seven separations of O 1s from a metal's line, less the same in that metal's own oxide, were 92% (0.23 eV) off in r²SCAN, which misses that bar, though the sources themselves scatter by 0.1 to 0.3 eV. The shifts of metal–metal bonds in GaSe and InSe had the right sign and were 33% too small, but are too few for a test. No shift at a vacancy or a hydride was checked.", "series": "XPS shifts: pairs of H in oxygen vacancies in amorphous In–Ga oxide (In:Ga = 1:1)", "cell": {"name": "cell 8, site 73", "atoms_with_no_defect": "In36 Ga36 O108", "side_Å": 13.16, "film's_density_g/cm³": 6.02}, "charge": "0", "hydrogen_is": "two H on metals", "metals_about_the_vacant_site_in_the_perfect_film": "In2Ga", "atoms_within_4_Å_of_the_defect_or_described_below,_by_their_numbers_in_this_cell,_xyz_in_Å": "the vacant site: 0.38 -0.16 -0.33; H 179: 0.00 0.00 0.00; H 180: 1.15 0.71 -1.98; Ga 62: 0.79 -0.60 1.29; In 16: 1.68 -0.93 -1.94; In 12: -1.75 -0.53 -0.95; O 106: 1.57 -1.98 -0.07; O 162: -2.39 0.41 0.77; O 91: 1.06 1.34 -4.50; O 170: -0.14 0.58 2.54; Ga 46: 3.66 1.57 -1.47; O 95: 3.72 -0.17 -1.90; O 161: -0.69 -1.49 -2.52; O 96: -1.59 1.46 -2.28; O 121: 2.78 2.04 0.07; Ga 45: 1.85 2.89 -3.84; O 97: 0.18 3.33 -3.05; Ga 47: -0.74 1.81 -4.06; O 176: 0.16 3.04 0.47; O 89: -1.49 -2.70 -0.13; In 2: -1.23 2.17 1.83; O 166: 2.61 -0.41 1.89; O 99: 0.42 -1.98 2.46; O 83: 3.39 2.87 -2.79; In 35: -0.94 3.22 -1.26; O 137: 2.14 -2.51 -3.14; Ga 64: 3.03 1.35 1.81; In 5: -0.11 -3.52 1.21; In 8: 3.59 -2.11 0.66; Ga 58: -1.15 -1.40 -4.36; O 171: 0.42 -1.34 -5.29", "atoms": [{"line": "O 1s of atom 170", "is": "the most changed O within 4 Å", "neighbours_(and_how_many_O_each_metal_has)": "Ga at 1.86 Å (4 O), Ga at 1.95 Å (4 O), In at 2.06 Å (6 O)", "from_the_defect_Å": 2.61, "in_the_perfect_film": "Ga at 1.84 Å (4 O), Ga at 1.88 Å (4 O), In at 2.07 Å (6 O)", "moved_from_there_Å": 0.13, "initial-state_shift_in_r²SCAN_eV": -0.3, "of_which_the_change_from_the_perfect_film_eV": -0.32, "shift_with_the_hole_eV": {"r²SCAN": -0.28, "LAK": -0.28, "HSE06": -0.3}}, {"line": "Ga 2p of atom 62", "is": "the nearest metal to an H on metal", "neighbours": "O at 1.84, 1.92, 1.95 and 2.09 Å; H at 1.63 Å; nearest metal Ga at 3.02 Å", "from_the_defect_Å": 1.63, "in_the_perfect_film": "O at 1.83, 1.83, 1.84 and 1.89 Å; nearest metal Ga at 2.93 Å", "moved_from_there_Å": 0.25, "initial-state_shift_in_r²SCAN_eV": -0.01, "of_which_the_change_from_the_perfect_film_eV": 0.07, "shift_with_the_hole_eV": {"r²SCAN": -0.22, "LAK": -0.21, "HSE06": -0.24}}, {"line": "In 3d of atom 16", "is": "the nearest metal to an H on metal", "neighbours": "O at 2.04, 2.14, 2.17 and 2.51 Å; H at 1.73 Å; nearest metal Ga at 3.22 Å", "from_the_defect_Å": 1.73, "in_the_perfect_film": "O at 2.05, 2.11, 2.13, 2.15 and 2.37 Å; nearest metal In at 3.26 Å", "moved_from_there_Å": 0.47, "initial-state_shift_in_r²SCAN_eV": 0.07, "of_which_the_change_from_the_perfect_film_eV": -0.21, "shift_with_the_hole_eV": {"r²SCAN": -0.01, "LAK": -0.05, "HSE06": -0.02}}], "other_atoms_within_4_Å": {"columns": "the atom (and its neighbours), its distance from the defect in Å, its initial-state shift in r²SCAN, and the change in that from the perfect film, in eV", "rows": ["In 12 (5 O and 1 H, was 6 O) 2.06 0.58 0.43", "O 106 (In3Ga, was In3) 2.19 -0.13 0.15", "O 162 (In2Ga) 2.55 -0.12 0.06", "O 91 (InGa2) 2.60 0.04 -0.15", "Ga 46 (4 O) 2.70 0.17 -0.01", "O 95 (InGa2) 2.72 -0.27 -0.22", "O 161 (In3Ga) 2.78 0.56 0.00", "O 96 (In3Ga) 2.86 0.61 -0.01", "O 121 (InGa2) 2.94 0.41 0.06", "Ga 45 (4 O) 2.95 0.26 0.05", "O 97 (InGa3, was InGa2) 2.99 -0.07 0.10", "Ga 47 (5 O) 3.01 0.12 0.01", "O 176 (In3) 3.08 -0.26 0.04", "O 89 (In4) 3.09 0.58 0.15", "In 2 (6 O) 3.10 0.19 -0.03", "O 166 (In2Ga2, was InGa2) 3.15 0.37 -0.07", "O 99 (In2Ga) 3.18 -0.42 -0.14", "O 83 (Ga3) 3.21 0.91 0.00", "In 35 (5 O) 3.34 -0.08 0.03", "O 137 (InGa2) 3.57 0.01 0.05", "Ga 64 (4 O) 3.72 -0.07 0.01", "In 5 (5 O) 3.73 0.26 0.29", "In 8 (6 O) 3.88 0.09 -0.04", "Ga 58 (5 O) 3.93 0.11 0.01", "O 171 (InGa2) 3.96 -0.12 0.01"]}, "initial-state_shifts_in_r²SCAN_of_the_cell's_107_O": {"mean_change_from_the_perfect_film_of_the_16_within_4_Å_eV": -0.02, "greatest_eV": {"here": 0.91, "at_the_same_sites_in_the_perfect_film": 0.91}, "number_over_+0.8_eV": {"here": 3, "at_the_same_sites_in_the_perfect_film": 3}}, "mean_seconds_for_one_hole_on_16_vCPUs,_with_the_last_two_starting_from_r²SCAN's_orbitals": {"the start in PBEsol": 290, "r²SCAN": 462, "LAK": 615, "HSE06": 2711}, "run_times": ["r²SCAN ground state, with core levels and field gradients, in VASP, 2 runs (180 to 181 atoms): 702 to 919 s each on 16 vCPUs (AMD EPYC, Intel Xeon).", "single points with a core hole in r²SCAN, then LAK, then HSE06, in VASP, 3 runs (181 atoms): 3,789 to 4,358 s each on 16 vCPUs (AMD EPYC, Intel Xeon).", "LAK ground state, with core levels and field gradients, in VASP (181 atoms): 921 s on 16 vCPUs (Intel Xeon).", "HSE06 ground state, with core levels and field gradients, in VASP (181 atoms): 2,727 s on 16 vCPUs (AMD EPYC)."]}